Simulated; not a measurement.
{"formula": "BaRhZn2In", "space_group": "P4/mmm", "property": "relaxed structure and formation energy", "method": {"name": "r²SCAN", "program": "dft", "known_error": "On alloys and other crystals with few anions or none in our tests, it missed measured formation enthalpies by 0.05 eV per atom and volumes by 1.5% on average. Its competing phases and elements may have used any of our builds. Put on one zero, their energies agreed within 0.13 meV per atom in nine of ten, but about one magnetic run in fifty ended in another state."}, "notes": ["A learned potential took the relaxation's first steps, and DFT finished it. No distortion of lower symmetry was looked for, except any that an order of spins or orbitals brings, so the crystal may be unstable against one.", "The hull is built from a list of measured and predicted phases of these elements, in the same method. Most of those were relaxed by a learned potential and then loosely by DFT, which in a few left the potential's cell as it was.", "In our tests the cohesive energies of 22 transition metals missed by 0.4 eV per atom on average, and a compound carries its elements' errors in proportion.", "The states at the Fermi level are averaged over about 0.1 eV.", "The formation energy is relative to bcc Ba, fcc Rh, hcp Zn and tetragonal In.", "Our list of phases has no other structure of this formula, so none was compared."], "values": {"formation_energy_eV_per_atom": -0.417, "energy_above_hull_meV_per_atom": 73, "cohesive_energy_eV_per_atom": 2.98, "band_gap_eV": 0.0, "states_at_fermi_level_per_eV_per_atom": 0.48, "unenhanced_sommerfeld_coefficient_mJ_per_K2_per_mol_of_atoms": 1.13, "density_g_per_cm3": 6.54, "volume_Å3_per_atom": 24.68, "magnetic_order": "none", "dimensions_of_bonding": 3, "is_polar": false, "nearest_neighbours_Å": {"Rh–Zn": 2.47, "Rh–In": 2.53, "Ba–In": 3.49}, "neighbours": {"Ba": "4 In at 3.49 Å and 8 Zn at 3.54 Å [cuboctahedron]", "Rh": "4 Zn at 2.47 Å and 2 In at 2.53 Å", "Zn": "2 Rh at 2.47 Å (180° apart), 4 Zn at 3.49 Å, 4 Ba at 3.54 Å and 4 In at 3.54 Å", "In": "2 Rh at 2.53 Å (180° apart) and 4 Ba at 3.49 Å"}, "lowest_mixture_of_other_formulas": [{"formula": "BaIn2", "space_group": "Imma", "share_of_atoms": 0.3, "formation_energy_eV_per_atom": -0.655, "structure_is_from": "the Materials Project"}, {"formula": "BaRh2Zn3", "space_group": "Cmcm", "share_of_atoms": 0.3, "formation_energy_eV_per_atom": -0.432, "structure_is_from": "OQMD"}, {"formula": "BaRhZn3", "space_group": "Imma", "share_of_atoms": 0.25, "formation_energy_eV_per_atom": -0.397, "structure_is_from": "OQMD"}, {"formula": "RhZn2", "space_group": "Cmcm", "share_of_atoms": 0.15, "formation_energy_eV_per_atom": -0.428, "structure_is_from": "Alexandria"}], "energy_above_that_mixture_meV_per_atom": 73}, "structure": {"cell": {"a": 4.937, "c": 5.063}, "sites": [["Ba", "1a", 0, 0, 0], ["Rh", "1d", 0.5, 0.5, 0.5], ["Zn", "2e", 0, 0.5, 0.5], ["In", "1c", 0.5, 0.5, 0]], "relaxed_in": "r²SCAN", "before_relaxation": {"source": "a calculated one from the Alexandria database", "space_group": "P4/mmm", "cell": {"a": 4.985, "c": 5.119}, "sites": [["Ba", "1a", 0, 0, 0], ["Rh", "1d", 0.5, 0.5, 0.5], ["Zn", "2e", 0, 0.5, 0.5], ["In", "1c", 0.5, 0.5, 0]]}}, "notes_on_the_results": {"notes": ["No lower state came from starting with parallel or opposed spins."]}, "run_times": {"relaxation_and_ground_state": ["The learned potential PET-MAD, first guess at the structure, which DFT may not use (5 atoms): 15 s on 4 vCPUs (AMD EPYC).", "r²SCAN single point, 11 runs: from 6 s (5 atoms, 250 k-points, light settings) to 15 s (10 atoms, 128 k-points, spin-polarised, light settings) on 4 vCPUs (AMD EPYC), summing to 1.8 min.", "r²SCAN relaxation, 2 runs (5 atoms, 4 steps): 11 s (320 k-points) and 19 s (686 k-points) on 4 vCPUs (AMD EPYC).", "r²SCAN single point with band energies (5 atoms, 360 k-points, bands at 186 k-points): 14 s on 4 vCPUs (AMD EPYC).", "Together these used 11 vCPU-minutes."]}}